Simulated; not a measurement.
{"formula": "Ca5Ge4", "space_group": "C2/m", "property": "pair of antisites", "of": {"defect": "Ca and Ge on each other's sites", "charge": 0}, "method": {"name": "r²SCAN supercell, relaxed in a fixed cell", "program": "dft", "known_error": "It wasn't checked against measurement; in seven tests a larger cell changed it by up to 0.34 eV, and may change it by more where the two atoms aren't neighbours or leave their sites."}, "notes": ["Two nearby atoms of unlike elements, from among Ca and Ge, were exchanged in a supercell of 54 atoms that repeats every 10.7 Å, and all atoms were relaxed in the fixed cell.", "An element's sites are numbered in the order in which the structure lists them."], "structure": {"cell": {"a": 10.748, "b": 4.591, "c": 10.059, "beta": 111.4}, "sites": [["Ca", "2a", 0, 0, 0], ["Ca", "4i", 0.099, 0, 0.3946], ["Ca", "4i", 0.2412, 0, 0.8231], ["Ge", "4i", 0.3867, 0, 0.3902], ["Ge", "4i", 0.4519, 0, 0.1675]], "relaxed_in": "r²SCAN", "starting_structure": "a calculated one from the Alexandria database"}, "values": {"energy_to_exchange_two_nearby_atoms_eV": 2.98}, "ground_state": {"method": "r²SCAN", "program": "dft", "energy_above_hull_meV_per_atom": 30, "magnetic_order": "none"}, "notes_on_the_results": {"notes": ["The cheapest pair that stays exchanged is Ca1–Ge1 (5.06 Å), whose exchange takes 2.98 eV.", "The mean distance to the atoms that were nearest to each site goes from 3.00 to 3.09 Å with Ge on Ca1's site and from 2.60 to 2.84 Å with Ca on Ge1's site. The distances that shorten by 0.4 Å or more, to under 3.6 Å, are 1 Ca–Ca from 4.18 to 3.56 Å and 2 Ca–Ge from 3.68 to 3.26 Å.", "A learned potential (PET-OMat) gave DFT its first guesses, and found no other low minimum by pushing the atoms around this pair, leaving aside any in which it goes back. Also relaxed: Ca1–Ge2 (3.00 Å), 0.01 eV higher; Ca1–Ge1 (4.56 Å), 0.39 eV higher; Ca3–Ge1 (5.14 Å), 0.58 eV higher; Ca3–Ge1 (5.18 Å), 0.81 eV higher; Ca3–Ge1 (5.16 Å), 0.81 eV higher; Ca2–Ge1 (3.11 Å), 0.84 eV higher; Ca3–Ge1 (5.34 Å), 1.49 eV higher. Ca2–Ge1 (3.12 Å), Ca2–Ge1 (3.23 Å), Ca2–Ge2 (3.22 Å), Ca3–Ge1 (3.10 Å), Ca3–Ge2 (3.12 Å) and Ca3–Ge2 (3.38 Å) don't count, since in that potential one of the two atoms goes back to its own site. Further pairs were relaxed only with that potential, which puts Ca2–Ge2 (5.09 Å), Ca2–Ge2 (5.17 Å) and Ca2–Ge2 (5.21 Å) higher, though it can misrank them, but can't rule out Ca3–Ge2 (3.27 Å)."]}, "run_times": {"this_property": ["The learned potential PET-OMat, relaxations of a supercell with an antisite pair, 2 runs (54 atoms): 55 s (7 defect positions) and 70 s (11 defect positions) on 16 vCPUs (AMD EPYC).", "r²SCAN relaxation in a fixed cell, 10 runs (54 atoms, 12 k-points): from 6.6 min (6 steps) to 13 min (11 steps) on 16 vCPUs, summing to 93 min.", "r²SCAN single point, 4 runs: from 52 s (9 atoms, 630 k-points) to 17 min (54 atoms, 105 k-points) on 16 vCPUs, summing to 36 min.", "r²SCAN single point (9 atoms, 72 k-points): 11 s on 4 vCPUs (Intel Xeon).", "Together these used 35 vCPU-hours.", "Its runs, timed or not, include those on the perfect crystal."]}}